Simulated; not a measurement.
{"title": "Next cycle's ligand exchange, on α-cristobalite SiO₂(101) with 4.9 single silanols per nm²: first InMe₃ binds at O–H and loses Me as CH₄; then H₂O replaces the grafted group's Me with OH, releasing CH₄ (twice); and in this step SiH(NMe₂)₃ binds at the grafted group's O–H and loses NMe₂ as HNMe₂", "sort": "next cycle's ligand exchange", "process": "Steps of this sort occur in a precursor's half-cycle of atomic layer deposition. These molecules and this surface are one of many combinations that were calculated for comparison, and need not be a working process.", "equation": "In–O–H* + SiH(NMe₂)₃ → In–O–SiH(NMe₂)₂* + HNMe₂", "notation": "A star marks what is bound to the surface. The atoms before a grafted atom count the surface's hydrogens that its ligands have taken, and it may be bonded to more. Me is methyl and NMe₂ is dimethylamido.", "surface": "α-cristobalite SiO₂(101) with 4.9 single silanols per nm², carrying the product of O–H* + InMe₃ → O–InMe₂* + CH₄, and then of O–InMe₂* + H₂O → O–InMe(OH)* + CH₄, and then of O–InMe(OH)* + H₂O → O–In(OH)₂* + CH₄. Its In atom is bonded to one O and one OH of the face's own", "molecules": ["InMe₃, trimethylindium (TMIn)", "H₂O, water", "SiH(NMe₂)₃, tris(dimethylamino)silane (3DMAS)", "HNMe₂, dimethylamine"], "series": [{"series": "on α-cristobalite SiO₂(101) with 4.9 single silanols per nm²: first InMe₃ binds at O–H and loses Me as CH₄; then H₂O replaces the grafted group's Me with OH, releasing CH₄ (twice); and in this step a precursor of Si binds at the grafted group's O–H and loses NMe₂ as HNMe₂", "what_changes": "the rest of the precursor", "here": "SiH(NMe₂)₃"}, {"series": "on α-cristobalite SiO₂(101) with 4.9 single silanols per nm², at a grafted M–OH: SiH(NMe₂)₃ binds at O–H and loses NMe₂ as HNMe₂", "what_changes": "the hydroxide or amide that is grafted beneath", "here": "In(OH)₂"}], "method": {"slab": "The slab was cut from the bulk crystal, with two sheets of tetrahedra. Its lowest layers are held at the bulk's places, and their cut bonds are capped with H. Its top was annealed with the learned potential PET-MAD-S 1.6, and r²SCAN+rVV10 then chose among several forms. The cell has r²SCAN+rVV10's own lattice constants. For this record DFT relaxed all but the 40 held atoms of the slab's 116 (InSi₃₂H₁₇O₆₆), in a periodic cell of 12.86 by 12.86 Å at 99° (1.63 nm²) that is 27.5 Å high. Any DFT that went into making the slab beforehand, as for its lattice constants, was done in our DFT code, another plane-wave PAW code.", "dft": "Plane-wave PAW DFT in VASP 6.6.1, with a cutoff of 500 eV, the Γ point alone, Gaussian smearing of 0.01 eV and a dipole correction. Each gas is one molecule in a box, at the same cutoff. The PAW datasets are VASP's C_GW_new, H_GW, In_d, N_GW_new, O_GW_new and Si, whose projectors are applied in real space on slabs. Structures were converged on r²SCAN+rVV10's own forces, to 0.03 eV/Å unless a doubt says otherwise, by our optimiser, in which a learned potential only chooses the next point. Each energy is then a single point from a fresh start, with its total moment held at a whole number. Where a closed shell on a slab had orbitals that polarise easily, or a narrow gap, a start with opposed moments was tried too, and a triplet if that won, if the gap was narrow or, in r²SCAN+rVV10, if one atom had filled and empty levels close together. A molecule with a small gap was tried at other total moments. Other methods began from r²SCAN+rVV10's moments, and on a slab kept an open shell's total. The lowest state is given, and that search can miss a lower one. The values in HSE06-D3(BJ), rev-vdW-DF2 and RPBE are such single points on r²SCAN+rVV10's structures, and not those methods' own minima or saddles. RPBE has no dispersion term, so can put a state that dispersion binds, as it does a large adsorbed molecule, far too high. Short launches in RPBE start each run, seed its spins, and print the charges of r²SCAN+rVV10's orbitals, which they then hold still. Their energies and forces, of which VASP can warn, aren't used.", "search": "Paths were searched with the potential PET-MAD (PET-MAD-S 1.6, learned from r²SCAN without spin), with D3(BJ) added. From 10 choices of reacting atoms it relaxed 279 poses with the bonds half made, tried to climb from 47 of them to saddles, and drove the bonds from 20 other starts, and found 24 paths, repeats included. The choices were of these sorts: at an OH bonded to one In, with that group's own hydrogen; at an OH bonded to one In, whose proton is passed on by an OH bonded to one Si; at an OH bonded to one In, whose proton is passed on by an OH bonded to one In and one Si. A second learned potential made 189 further searches for saddles and relaxed 200 poses of the adsorbed gas. The path that is given began as the second potential's proposal. 6 of the lowest paths were then tried in DFT. The record gives one that runs downhill from the gas if there is one, and otherwise the lowest, preferring those without side reactions. Each saddle has a negative curvature in DFT, and was followed down on both sides. A lower path, or another reaction altogether, may exist. Any barrier between the gas and the path's start wasn't searched for in DFT.", "clusters": "A value “on a cluster” is the slab's in HSE06-D3(BJ), plus the named method's less HSE06-D3(BJ)'s on C6H26InN3O4Si2, which is cut from each structure around the reacting atoms, with H on its 4 cut bonds. A gas is its own cluster. Those runs are PySCF's, all-electron and scalar-relativistic (X2C), with density fitting and no counterpoise correction. The functionals are in x2c-TZVPPall with added diffuse functions, and the VV10 and rVV10 terms are evaluated on densities that were converged without them. Whatever the cluster leaves out, such as most of a molecule's binding by dispersion, stays the hybrid's. As a test of the cut, the change from r²SCAN+rVV10 to HSE06-D3(BJ) in the reaction energy differs by 0.07 eV between cluster and slab, or 6% of that value. In six other cases, ωB97M-V's values on a cluster lay a mean 0.07 eV (6%) from its values on the whole slab in our DFT code, mostly binding more, and 0.19 eV (25%) for one adsorption.", "zero_point_terms": "They are harmonic, from the vibrations of 19 atoms at and around the reacting bonds, with all the others held. Each is for r²SCAN+rVV10's own states, and needn't suit a method whose value is between others. None is given for a value whose free molecule isn't wholly among those atoms. DFT's are from central differences of 0.03 Å, which soften the turning of an X–H, so that a free H₂'s or HF's reads up to about 200i cm⁻¹. "}, "known_errors": ["This sort of step missed our check against measurements. Against 4 measured apparent activation energies, of silanes with silica's OH and of water with Al–CH₃, with zero-point terms added, r²SCAN+rVV10 was off by 0.27 eV on average (31% of their mean size), and too low in 2. On the same structures the error was 0.26 eV (30%) in HSE06-D3(BJ), 0.28 eV (33%) in rev-vdW-DF2, 0.48 eV (56%) in RPBE. Of 5 differences over 0.3 eV between those cases, r²SCAN+rVV10 had the right sign in 3, and was off by 0.45 eV (55%) on average. One reference was measured in supercritical CO₂, and one is our slope through two measured rates. No barrier of a metal precursor, or on a nitride, was checked. As a rough test of energies, one molecule's ligand exchanges in r²SCAN+rVV10 released this share of a whole cycle's measured heat, which includes the film's condensation: 72% for Al₂O₃. These checks, and any counts of repeated searches, are from calculations in our DFT code, another code. On our DFT code's structures for 81 cases, VASP's barriers and energies differed from that code's by a mean 0.016 eV in r²SCAN+rVV10 (1.4% of their mean size), by 0.009 eV or less in HSE06-D3(BJ) and RPBE (under 1%), and by 0.031 eV in rev-vdW-DF2 (3%). In the 38 quickest of 64 cases that were repeated whole, r²SCAN+rVV10's values differed by a median 0.013 eV (1%). But three of those searches ended with another path or site, and had values up to fourfold, or 1.5 eV, apart.", "In 97 random steps of this kind, searched with one potential, a second search with twice the tries found a path more than 0.1 eV lower, or one with no barrier, in 16, where barriers averaged 0.9 eV. Three slower ones hadn't ended, and neither search can find a mechanism that wasn't among its routes.", "In our DFT code, a finer k-mesh moved barriers and reaction energies by under 0.01 eV on average (under 1%), and by 0.17 eV at most.", "Energies are electronic ones, extrapolated to no smearing, with no zero-point, thermal or entropy terms and no spin–orbit coupling. They hold for this slab and coverage, and the slab's size wasn't varied for this case."], "doubts": ["Some of these results are doubtful; see the notes after them."], "reacting_bonds": {"site_and_mechanism": "at an OH bonded to one In, whose proton is passed on by an OH bonded to one In and one Si", "bonds_to_form": ["H115–N129", "Si117–O111", "H113–O104"], "bonds_to_break": ["O104–H115", "O111–H113"], "bonds_free_to_break_or_stay": ["Si117–N129"]}, "outcome": "One saddle was found on the path. The path's largest rise is from the path's start to the products apart.", "values": [{"quantity": "barrier, for a later part of the step", "definition": "The energy of the saddle less that of the path's start.", "eV": {"r²SCAN+rVV10": 0.56, "HSE06-D3(BJ)": 0.53, "rev-vdW-DF2": 0.51, "RPBE": 0.14, "ωB97M-V on a cluster": 0.64}, "agreement": "The slab's 3 methods with dispersion span 0.05 eV, or 9% of r²SCAN+rVV10's value.", "zero_point_term_to_add_eV": {"r²SCAN+rVV10": -0.11}}, {"quantity": "saddle's energy from the gas, for a later part of the step", "definition": "The energy of the saddle less that of the reactants apart. It's negative where the saddle lies below the gas's level.", "eV": {"r²SCAN+rVV10": -1.59, "HSE06-D3(BJ)": -1.48, "rev-vdW-DF2": -1.45, "RPBE": -0.28, "ωB97M-V on a cluster": -1.5}, "agreement": "The slab's 3 methods with dispersion agree on the sign, and span 0.14 eV, or 9% of r²SCAN+rVV10's value. RPBE, without dispersion, has the same sign as r²SCAN+rVV10."}, {"quantity": "reverse barrier, for a part of the step", "definition": "The energy of the saddle less that of the path's end.", "eV": {"r²SCAN+rVV10": 0.05, "HSE06-D3(BJ)": 0.07, "rev-vdW-DF2": 0.03, "RPBE": 0.14, "ωB97M-V on a cluster": 0.12}, "agreement": "The slab's 3 methods with dispersion span 0.04 eV.", "zero_point_term_to_add_eV": {"r²SCAN+rVV10": -0.09}}, {"quantity": "largest rise", "definition": "Each method's own largest rise from one state to a later one, between the reactants and the products, among the states that it calculated. In r²SCAN+rVV10 it's from the path's start to the products apart.", "eV": {"r²SCAN+rVV10": 0.91, "HSE06-D3(BJ)": 0.81, "rev-vdW-DF2": 0.87, "RPBE": 0.14, "ωB97M-V on a cluster": 0.88}, "agreement": "The slab's 3 methods with dispersion span 0.10 eV, or 11% of r²SCAN+rVV10's value.", "zero_point_term_to_add_eV": {"r²SCAN+rVV10": -0.11}}, {"quantity": "adsorption energy", "definition": "The energy of the adsorbed complex less that of the reactants apart. It's negative where the gas binds, before it reacts. Only places near the reacting sites were searched.", "eV": {"r²SCAN+rVV10": -1.56, "HSE06-D3(BJ)": -1.47, "rev-vdW-DF2": -1.39, "RPBE": -0.08, "ωB97M-V on a cluster": -1.58}, "agreement": "The slab's 3 methods with dispersion agree on the sign, and span 0.17 eV, or 11% of r²SCAN+rVV10's value. RPBE, without dispersion, has the same sign as r²SCAN+rVV10."}, {"quantity": "reaction energy", "definition": "The energy of the products apart less that of the reactants apart. It's negative where the step releases energy. The surface after was relaxed from this path's end, and may not be in its lowest form.", "eV": {"r²SCAN+rVV10": -1.24, "HSE06-D3(BJ)": -1.2, "rev-vdW-DF2": -1.1, "RPBE": -0.86, "ωB97M-V on a cluster": -1.27}, "agreement": "The slab's 3 methods with dispersion agree on the sign, and span 0.14 eV, or 11% of r²SCAN+rVV10's value. RPBE, without dispersion, has the same sign as r²SCAN+rVV10."}, {"quantity": "reaction energy to the lowest product found", "definition": "The same equation's energy, to the lowest product of a separate search over sites and conformers, which a learned potential proposed and DFT relaxed. No path to that product was calculated. This case's series take this value. Its route or site, before it relaxed: at an OH bonded to one In, with that group's own hydrogen. In it O114 is bonded to Si117 and In110; Si117 is bonded to H118, O114, N138 and N129.", "eV": {"r²SCAN+rVV10": -1.52, "HSE06-D3(BJ)": -1.5, "rev-vdW-DF2": -1.38, "RPBE": -0.95}, "agreement": "The slab's 3 methods with dispersion agree on the sign, and span 0.14 eV, or 9% of r²SCAN+rVV10's value. RPBE, without dispersion, has the same sign as r²SCAN+rVV10."}, {"quantity": "reaction energy before anything leaves", "definition": "The energy of the path's end less that of the reactants apart.", "eV": {"r²SCAN+rVV10": -1.64, "HSE06-D3(BJ)": -1.55, "rev-vdW-DF2": -1.49, "RPBE": -0.42, "ωB97M-V on a cluster": -1.62}, "agreement": "The slab's 3 methods with dispersion agree on the sign, and span 0.15 eV, or 9% of r²SCAN+rVV10's value. RPBE, without dispersion, has the same sign as r²SCAN+rVV10."}, {"quantity": "desorption energy of what leaves", "definition": "The energy of the products apart less that of the path's end. It includes the surface's relaxation afterwards, and no barrier to it was searched for.", "eV": {"r²SCAN+rVV10": 0.4, "HSE06-D3(BJ)": 0.35, "rev-vdW-DF2": 0.39, "RPBE": -0.44, "ωB97M-V on a cluster": 0.35}, "agreement": "The slab's 3 methods with dispersion agree on the sign, and span 0.05 eV, or 13% of r²SCAN+rVV10's value. RPBE, without dispersion, has the opposite sign to r²SCAN+rVV10.", "zero_point_term_to_add_eV": {"r²SCAN+rVV10": -0.09}}], "notes": ["No rate is given, since the barrier or the vibrations that were calculated don't support one.", "HSE06-D3(BJ)'s exact exchange is on VASP's coarser grid (PRECFOCK = Fast). "], "states": {"about": "All of these are r²SCAN+rVV10's, unless a key names another method. An atom's number is its place in the cell, and a bonded neighbour is any atom within about 1.3 times the sum of the covalent radii, which at a saddle can be a mere contact. Energies count from the surface before the step, with any arriving gas far away. An imaginary wavenumber is from DFT's curvature along a direction that the optimiser's model gave, so its size is roughly a lower limit. Stiff vibrations are the harmonic ones above 1300 cm⁻¹, of the atoms around the reacting bonds alone. A slab's gap and edges are those of the whole thin slab at its k-points, surface states and underside included, so they aren't the material's own. Where a molecule has no bound empty level, its LUMO is a state of its box. The dipole is the whole cell's, and is positive where its positive end is on top. Bader's charges are from VASP's smooth valence density, in basins that critic2 found, and in tests lay up to 0.23 e from those of our DFT code (about 6% of Si's, and 10% of H's). ", "in_order": [{"state": "the surface before the step", "is": "a minimum", "lengths_Å": {"H113–O104": 3.36, "O104–H115": 0.98, "O111–H113": 0.96}, "stiff_vibrations_per_cm": [3559, 3818], "bonded_neighbours_Å": {"O104": "H115 0.98, Si81 1.68, In110 2.24", "O111": "H113 0.96, In110 2.00", "H113": "O111 0.96", "H115": "O104 0.98"}, "bader_charges_e": {"O104": -1.46, "O111": -1.26, "H113": 0.64, "H115": 0.7}, "gap_eV": {"r²SCAN+rVV10": 5.02, "HSE06-D3(BJ)": 6.17}, "band_edges_from_the_vacuum_eV": {"r²SCAN+rVV10": {"highest_filled": -7.62, "lowest_empty": -2.6}, "HSE06-D3(BJ)": {"highest_filled": -8.52, "lowest_empty": -2.35}}, "dipole_e_Å": 0.24}, {"state": "the arriving gas", "is": "a molecule of SiC₆H₁₉N₃", "lengths_Å": {"Si117–N129": 1.72}, "bonded_neighbours_Å": {"Si117": "H118 1.49, N120 1.71, N138 1.72, N129 1.72", "N129": "C130 1.45, C128 1.45, Si117 1.72"}, "bader_charges_e": {"Si117": 2.98, "N129": -1.56}, "homo_lumo_gap_eV": {"r²SCAN+rVV10": 4.68, "HSE06-D3(BJ)": 5.06}}, {"state": "the adsorbed complex", "is": "a minimum off the path, the lowest that was found with the gas whole, which may lie at another site", "energy_eV": -1.56, "lengths_Å": {"Si117–N129": 1.82, "N129–In110": 2.34, "C128–In110": 3.0}, "bonded_neighbours_Å": {"In110": "O98 2.02, O114 2.05, O111 2.05, O104 2.39, N129 2.34", "Si117": "H118 1.49, N138 1.68, N120 1.72, N129 1.82", "C128": "H131 1.09, H133 1.09, H132 1.10, N129 1.49", "N129": "C128 1.49, C130 1.49, Si117 1.82, In110 2.34"}, "bader_charges_e": {"In110": 1.9, "Si117": 2.96, "C128": 0.33, "N129": -1.46, "sum over the atoms from the gas": 0.19}, "gap_eV": {"r²SCAN+rVV10": 4.0, "HSE06-D3(BJ)": 4.95}, "dipole_e_Å": 0.96, "other_bonds_since_the_reactants": "In110–N129 formed"}, {"state": "the path's start", "is": "a minimum", "energy_eV": -2.15, "lengths_Å": {"H115–N129": 1.02, "Si117–O111": 1.68, "H113–O104": 2.54, "O104–H115": 3.2, "O111–H113": 0.97, "Si117–N129": 2.1}, "bonded_neighbours_Å": {"O104": "Si81 1.59, In110 2.05", "O111": "H113 0.97, Si117 1.68", "H113": "O111 0.97", "H115": "N129 1.02", "Si117": "H118 1.48, O111 1.68, N138 1.72, N120 1.94, N129 2.10", "N129": "H115 1.02, C130 1.48, C128 1.48, Si117 2.10"}, "bader_charges_e": {"O104": -1.48, "O111": -1.49, "H113": 0.68, "H115": 0.45, "Si117": 2.98, "N129": -1.27, "sum over the atoms from the gas": 0.62}, "gap_eV": {"r²SCAN+rVV10": 3.92, "HSE06-D3(BJ)": 4.92}, "dipole_e_Å": 0.9, "other_bonds_since_the_reactants": "In110–N120 formed, and In110–O111 parted"}, {"state": "the saddle", "is": "a saddle", "energy_eV": -1.59, "lengths_Å": {"H115–N129": 1.02, "Si117–O111": 1.64, "H113–O104": 1.14, "O104–H115": 3.02, "O111–H113": 1.31, "Si117–N129": 2.13}, "angles_deg": {"O104–H115–N129": 124, "Si117–N129–H115": 104, "H113–O111–Si117": 107, "N129–Si117–O111": 86, "H115–O104–H113": 45, "O111–H113–O104": 156}, "imaginary_wavenumber_per_cm": 305, "bonded_neighbours_Å": {"O104": "H113 1.14, Si81 1.64, In110 2.22", "O111": "Si117 1.64, In110 2.41", "H113": "O104 1.14", "H115": "N129 1.02", "Si117": "H118 1.49, O111 1.64, N138 1.72, N120 1.99, N129 2.13", "N129": "H115 1.02, C130 1.47, C128 1.48, Si117 2.13"}, "bader_charges_e": {"O104": -1.47, "O111": -1.48, "H113": 0.63, "H115": 0.42, "Si117": 2.98, "N129": -1.23}, "gap_eV": {"r²SCAN+rVV10": 3.71, "HSE06-D3(BJ)": 4.71}, "dipole_e_Å": 1.06, "other_bonds_since_the_reactants": "In110–N120 formed, and In110–O111 parted"}, {"state": "the path's end", "is": "a minimum", "energy_eV": -1.64, "lengths_Å": {"H115–N129": 1.02, "Si117–O111": 1.63, "H113–O104": 1.0, "O104–H115": 3.38, "O111–H113": 1.7, "Si117–N129": 2.16}, "bonded_neighbours_Å": {"O104": "H113 1.00, Si81 1.66, In110 2.34", "O111": "Si117 1.63, In110 2.21", "H113": "O104 1.00", "H115": "N129 1.02", "Si117": "H118 1.49, O111 1.63, N138 1.72, N120 1.97, N129 2.16", "N129": "H115 1.02, C130 1.47, C128 1.48, Si117 2.16"}, "bader_charges_e": {"O104": -1.46, "O111": -1.49, "H113": 0.66, "H115": 0.42, "Si117": 2.98, "N129": -1.24}, "gap_eV": {"r²SCAN+rVV10": 3.67, "HSE06-D3(BJ)": 4.66}, "dipole_e_Å": 1.03, "other_bonds_since_the_reactants": "In110–N120 formed"}, {"state": "the surface after the step", "is": "a minimum", "lengths_Å": {"Si117–O111": 1.62, "H113–O104": 0.97, "O111–H113": 3.87}, "stiff_vibrations_per_cm": [2213, 3722], "bonded_neighbours_Å": {"O104": "H113 0.97, Si81 1.67, In110 2.30", "O111": "Si117 1.62, In110 2.11", "H113": "O104 0.97", "Si117": "H118 1.48, O111 1.62, N138 1.69, N120 1.83"}, "bader_charges_e": {"O104": -1.46, "O111": -1.46, "H113": 0.7, "Si117": 2.97}, "gap_eV": {"r²SCAN+rVV10": 3.84, "HSE06-D3(BJ)": 4.81}, "band_edges_from_the_vacuum_eV": {"r²SCAN+rVV10": {"highest_filled": -5.4, "lowest_empty": -1.56}, "HSE06-D3(BJ)": {"highest_filled": -6.07, "lowest_empty": -1.26}}, "dipole_e_Å": 0.92, "other_bonds_since_the_reactants": "In110–N120 formed"}, {"state": "the leaving gas", "is": "a molecule of C₂H₇N", "lengths_Å": {"H115–N129": 1.01}, "bonded_neighbours_Å": {"H115": "N129 1.01", "N129": "H115 1.01, C128 1.45, C130 1.45"}, "bader_charges_e": {"H115": 0.39, "N129": -1.12}, "homo_lumo_gap_eV": {"r²SCAN+rVV10": 5.12, "HSE06-D3(BJ)": 5.59}}]}, "structures": {"about": "Positions in Å of the reacting groups and the atoms that hold them, with the vacuum along +z. The slab is periodic in its plane, so two bonded atoms may be printed a cell apart. The minima and saddles are r²SCAN+rVV10's.", "the path's start": "Si81 5.08 12.32 12.77; O104 4.87 11.64 14.20; In110 3.15 10.84 14.96; O111 2.98 13.64 15.19; H113 3.37 13.70 14.30; H115 5.35 14.78 14.65; Si117 4.01 13.51 16.51; H118 5.32 12.90 16.77; C119 3.90 11.00 17.91; N120 3.17 11.81 16.92; C121 1.76 11.95 17.36; H122 3.85 11.47 18.90; H123 4.94 10.90 17.61; H124 3.46 10.00 17.98; H125 1.20 12.53 16.63; H126 1.72 12.46 18.33; H127 1.28 10.97 17.46; C128 4.46 16.34 15.63; N129 5.16 15.03 15.63; C130 6.47 15.15 16.29; H131 3.49 16.25 15.15; H132 5.06 17.10 15.12; H133 4.31 16.64 16.67; H134 7.03 15.99 15.88; H135 7.03 14.22 16.16; H136 6.30 15.32 17.36; C137 4.02 14.38 19.13; N138 3.44 14.48 17.81; C139 2.23 15.28 17.78; H140 4.93 13.78 19.11; H141 3.33 13.93 19.86; H142 4.29 15.38 19.52; H143 2.43 16.31 18.12; H144 1.82 15.34 16.78; H145 1.45 14.86 18.44", "the saddle": "Si81 5.09 12.36 12.76; O104 4.71 11.92 14.30; In110 2.88 10.99 15.16; O111 3.15 13.37 15.38; H113 4.13 12.79 14.73; H115 5.46 14.54 15.60; Si117 3.58 13.43 16.96; H118 4.80 12.79 17.53; C119 3.11 10.81 18.28; N120 2.62 11.70 17.22; C121 1.17 11.91 17.38; H122 2.90 11.24 19.27; H123 4.19 10.67 18.18; H124 2.63 9.83 18.22; H125 0.79 12.56 16.58; H126 0.95 12.39 18.34; H127 0.62 10.96 17.33; C128 4.30 16.18 15.89; N129 4.95 14.94 16.39; C130 5.94 15.26 17.43; H131 3.58 15.92 15.12; H132 5.03 16.88 15.49; H133 3.78 16.64 16.73; H134 6.66 16.01 17.08; H135 6.47 14.36 17.72; H136 5.40 15.66 18.30; C137 2.90 14.29 19.48; N138 2.73 14.44 18.05; C139 1.60 15.27 17.69; H140 3.77 13.67 19.71; H141 2.02 13.84 19.97; H142 3.06 15.27 19.96; H143 1.72 16.29 18.09; H144 1.49 15.34 16.61; H145 0.66 14.87 18.11", "the path's end": "Si81 5.09 12.35 12.75; O104 4.78 11.86 14.30; In110 2.76 11.10 15.19; O111 3.03 13.26 15.52; H113 4.44 12.67 14.78; H115 5.29 14.51 16.33; Si117 3.12 13.34 17.15; H118 4.26 12.78 17.94; C119 2.60 10.68 18.33; N120 2.20 11.61 17.27; C121 0.73 11.75 17.26; H122 2.27 11.04 19.31; H123 3.69 10.58 18.35; H124 2.17 9.69 18.17; H125 0.42 12.42 16.45; H126 0.37 12.16 18.21; H127 0.24 10.78 17.10; C128 4.02 16.06 16.01; N129 4.52 14.95 16.85; C130 5.06 15.45 18.12; H131 3.66 15.67 15.06; H132 4.80 16.81 15.83; H133 3.18 16.53 16.53; H134 5.84 16.20 17.95; H135 5.47 14.62 18.70; H136 4.24 15.91 18.68; C137 1.98 14.16 19.51; N138 2.07 14.34 18.08; C139 1.00 15.16 17.54; H140 2.80 13.54 19.87; H141 1.04 13.69 19.82; H142 2.04 15.13 20.03; H143 1.03 16.17 17.98; H144 1.08 15.26 16.46; H145 0.01 14.74 17.77"}, "notes_on_the_results": {"doubts": ["The search met a form of the surface in which one of the step's bonds had already parted, 0.30 eV lower in r²SCAN+rVV10. The energies count from the prepared surface, which is therefore only metastable.", "At the path's start O104–H115 parted already. No saddle was located for that, and one may lie higher.", "The path starts where In110–O111 parted already. No path up to there was converged, so a higher saddle may come first.", "At the path's end what is to leave is still bonded to an overfull atom (Si117–N129). No sound way on from there was found, so a higher saddle may follow.", "The barrier counts from the path's start, in which a bond has already changed, and which lies 0.59 eV below the whole adsorbed gas.", "The prepared hydroxide is metastable. "]}, "run_times": ["search for the lowest product with the learned potential PET-MAD and D3(BJ), 4 runs (121 to 145 atoms): 471 to 634 s each on 16 vCPUs (AMD EPYC, Intel Xeon).", "first guesses at the step's saddles with the learned potential PET-MAD and D3(BJ), 4 runs (121 to 145 atoms): 348 to 639 s each on 16 vCPUs (AMD EPYC, Intel Xeon).", "relaxations with a learned potential, and not DFT, 5 runs (116 to 145 atoms): 27 to 53 s each on one shared H100.", "checks of the proposed structures with the learned potential PET-MAD and D3(BJ), 5 runs (121 to 145 atoms): 50 to 1,136 s each on 8 vCPUs (AMD EPYC, Intel Xeon).", "search for the step's paths with the learned potential PET-MAD and D3(BJ) (145 atoms): 7,933 s on 16 vCPUs (Intel Xeon).", "searches for saddles and their ends with a learned potential, and not DFT, 3 runs (145 atoms): 51 to 353 s each on one shared H100.", "single points of a molecule or a capped cluster in HSE06-D3(BJ), ωB97M-V, r²SCAN+rVV10, in a triple-zeta basis, in PySCF, 3 runs (10 to 29 atoms): 26 to 279 s each on 8 vCPUs (AMD EPYC, Intel Xeon).", "single points of a molecule or a capped cluster in HSE06-D3(BJ), ωB97M-V, r²SCAN+rVV10, in a triple-zeta basis, in PySCF, 5 runs (32 to 42 atoms): 256 to 1,030 s each on 16 vCPUs (AMD EPYC, Intel Xeon)."]}